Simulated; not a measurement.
{"formula": "Ag5SbS4", "space_group": "Cmc2_1", "property": "spin–orbit splittings at the band edges", "method": {"name": "r²SCAN with spin–orbit coupling", "program": "dft", "known_error": "In our tests on 11 semiconductors with no atom heavier than tellurium, r²SCAN's split-off energies were typically 5% under the measured ones (in Carrier and Wei, arXiv:cond-mat/0403409), while its gaps are usually too narrow, and its spin splittings have had only one test against measurement (Sakano et al., arXiv:1205.3005)."}, "notes": ["The bands, and so the gap, were made self-consistent with spin–orbit coupling, with no atom moved.", "Coordinates of k are in the reciprocal axes of the conventional cell.", "The remaining notes are on the crystal's structure and ground state.", "r²SCAN puts Cu's and Ag's filled d levels too high, so such a compound's gap is typically 0.6 to 1.1 eV too narrow, and can close."], "structure": {"cell": {"a": 7.79, "b": 12.387, "c": 8.811}, "sites": [["Ag", "4a", 0, 0.1426, 0], ["Ag", "8b", 0.1927, 0.0592, 0.3485], ["Ag", "8b", 0.1845, 0.3776, 0.161], ["Sb", "4a", 0, 0.3267, 0.5645], ["S", "4a", 0, 0.0254, 0.6522], ["S", "4a", 0, 0.4843, 0.9713], ["S", "8b", 0.2318, 0.2659, 0.3974]], "relaxed_in": "r²SCAN", "starting_structure": "a measured one from the Crystallography Open Database"}, "values": {"r²SCAN_gap_without_the_coupling_eV": 1.01, "r²SCAN_gap_with_the_coupling_eV": 0.98, "valence_top_at": "near k = (0, 0.17, 0)", "conduction_bottom_at": "Γ", "valence_spin_splitting_meV": 40, "valence_spin_splitting_coefficient_α_eV_Å": 0.37, "conduction_spin_splitting_meV": 0, "conduction_spin_splitting_coefficient_α_eV_Å": 0.06}, "measured": ["Measured: band gap 1.62 eV (stephanite, powder, diffuse reflectance spectroscopy).", "Measured: band gap 1.6 eV (stephanite)."], "ground_state": {"method": "r²SCAN", "program": "dft", "energy_above_hull_meV_per_atom": 8, "magnetic_order": "none"}, "notes_on_the_results": {"notes": ["Without the coupling, neither edge is a threefold level that lies clear of the other bands, so no split-off energy is given.", "Spins at the valence edge: the band's two branches lie 40 meV apart. The edge lies 0.085 Å⁻¹ from Γ, where time reversal makes them meet, and 17 meV higher than the band there. Near Γ they part by 2αk, with a linear coefficient α of 0.37 eV Å along [0 1 0] and next to nothing across it. The spins keep mostly to one axis, along [1 0 0]. Their component along it makes up 99% of their squared length, with each direction of k weighted by its splitting squared. Rashba's pattern makes up 40% of the spins' squared length, with the same weights.", "Spins at the conduction edge: the band's two branches lie within 1 meV of each other. Near Γ they part by 2αk, with a linear coefficient α of 0.06 eV Å along [0 1 0], under 0.05 along [1 0 0], and next to nothing at right angles to both. The spins circle round the point at right angles to k, in Rashba's pattern. Their component along any one axis makes up at most 80% of their squared length, with each direction of k weighted by its splitting squared. Rashba's pattern makes up 90% of the spins' squared length, with the same weights."]}, "run_times": {"this_property": ["r²SCAN+SOC single point with band energies (20 atoms, 36 k-points, with a search for the band edges over many further k-points): 2.0 min on 16 vCPUs (AMD EPYC)."]}}